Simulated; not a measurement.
{"formula": "Zn2Sn2As3N", "space_group": "C2", "property": "point defect", "of": {"defect": "Sb on Sn's site"}, "method": {"name": "HSE06 supercell at one k-point, with the atoms held where r²SCAN left them after a search in PBEsol, and corrected for its size", "program": "VASP 6.6.1, with our DFT code for the band gap and the permittivities, and pydefect 0.10.1 for the correction", "known_error": "Twenty donors' levels were 0.13 eV from measured ones on average, but the eight deeper than 0.1 eV were 0.3 off and the worst 1.2; those tests had no host whose gap r²SCAN closes."}, "notes": ["Charges from +1 to −1 were calculated, in a supercell of 48 atoms whose images lie 10.5 Å apart. There, at one mean-value k-point, away from Γ, VASP relaxed eleven defect structures with PBEsol, and then, with r²SCAN, the best at each charge that the defect held. A relaxation stops, often at its first step in the second functional, once it is predicted to gain under 4 meV more in the first or 8 meV in the second, and that gain is counted. One that runs out of steps may have up to 50 meV left. The size correction (after Kumagai and Oba) uses a static permittivity of 16 to 21 by axis, from our DFT code's perturbation theory with r²SCAN. That functional gives this crystal next to no gap, so the permittivity is a rough one, from a coarse k-mesh that avoids the points of high symmetry.", "A shallow level's depth isn't the hybrid's own, since the model takes its mass and permittivity from the study in r²SCAN.", "The values leave out spin–orbit coupling."], "caution": "Some of these results are doubtful; see the notes after them.", "values": {"host_band_gap_eV": 0.28, "stable_charges": [1, 0], "transition_levels": [{"charges": "+1/0", "above_valence_band_eV": 0.28, "below_conduction_band_eV": 0.0, "kind": "shallow donor"}]}, "structure": {"cell": {"a": 12.356, "b": 5.621, "c": 5.576, "beta": 116.45}, "sites": [["Zn", "4c", 0.1066, 0, 0.8103], ["Sn", "4c", 0.1169, 0.4271, 0.3949], ["As", "2a", 0, 0.7284, 0], ["As", "4c", 0.2488, 0.7098, 0.7829], ["N", "2b", 0, 0.2142, 0.5]], "relaxed_in": "r²SCAN", "starting_structure": "a calculated one from the Open Quantum Materials Database"}, "ground_state": {"method": "r²SCAN", "program": "our DFT code", "energy_above_hull_meV_per_atom": 92, "magnetic_order": "none"}, "notes_on_the_results": {"notes": ["VASP then ran HSE06 on two of the defect's structures and on the perfect cell, with the atoms held. Those are the states that were stable in r²SCAN or might become so, and the hybrid hasn't tested any other charge. The valence-band top is the perfect cell's highest level, moved by r²SCAN's step from its k-point to the true top, and the gap of 0.3 eV is HSE06's by our DFT code.", "As the Fermi level rises through the gap, the defect's charge goes from +1 to 0. (+1/0) is shallow: no deeper state of its electron was found, and a hydrogen-like model with a calculated band mass of 0.072 free-electron masses binds it by under 0.01 eV. No negative state was found to be stable in the gap.", "Counting from the valence-band top, the study from r²SCAN's energies, in the same gap, has (+1/0) shallow, under 0.01 eV from the conduction-band bottom by a hydrogen-like model.", "At a charge of +1, it has 1 N at 2.12 Å and 3 As at 2.60 to 2.63 Å, where Sn had 1 N at 2.15 Å and 3 As at 2.59 to 2.64 Å.", "With so narrow a gap in r²SCAN the bands are far from parabolic, so the band mass is rough, and so is a shallow level's depth. Only the nearest neighbours are listed, so longer bonds may be left out.", "In r²SCAN the crystal's bands meet or nearly do, so its step to the valence-band top is rough.", "The remaining notes are on the crystal's structure and ground state.", "The ground state's bands, in r²SCAN, touch or overlap only slightly, and that functional can close a real gap."]}, "run_times": {"this_property": ["Our DFT code, r²SCAN single point (8 atoms, 48 k-points): 9 s on 4 vCPUs (Intel Xeon Platinum 8488C).", "Our DFT code, HSE06 single point with band energies, 3 runs (8 atoms, 5×5×5 k-mesh): from 2.7 min (bands at 2 k-points) to 3.3 min (bands at 5 k-points) on 16 vCPUs (AMD EPYC), summing to 9.0 min.", "Our DFT code, r²SCAN single point with band energies (8 atoms, 135 k-points, bands at 4 k-points): 19 s on 4 vCPUs (Intel Xeon Platinum 8488C).", "Our DFT code, r²SCAN DFPT permittivity and Born charges with their ground state (8 atoms, 48 k-points): 7.2 min on 4 vCPUs (AMD EPYC).", "Our DFT code, r²SCAN DFPT Γ-point phonons with their ground state (8 atoms, 48 k-points): 38 min on 4 vCPUs (Intel Xeon 6975P-C).", "pydefect, finite-size charge corrections, 12 runs: 2 s each on 4 vCPUs, summing to 24 s.", "Its runs, timed or not, include those on the perfect crystal, and the semilocal search for the defect's structures."]}}